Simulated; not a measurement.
{"fragment": "Al(CH3CH(CH2)CH3)2Cl", "formula": "AlC8H18Cl", "abbreviations": {"CH3CH(CH2)CH3": "isobutyl, C4H9"}, "face": "Al₃Sc(111)", "about": "Part of a network of reactions for the thermal atomic layer deposition of Al3Sc on itself. The slab was cut from the crystal at rev-vdW-DF2's lattice (a = 4.094 Å), and is 7.3 Å thick, with its lowest 50% of atoms held and Al and Sc outermost. In rev-vdW-DF2 it had the lowest surface energy of 9 endings of 5 low-index faces that aren't polar, each in its smallest cell, at chemical potentials midway between those of the film's equilibria with its two neighbouring solids. In rev-vdW-DF2's tests of this slab with Cl, CO and an adatom, a finer k-mesh than the energies' moved an energy of adsorption by up to 0.03 eV (2.3%), a wider cell (where the site was the same) by 0.04 eV (2.8%), and more held layers by 0.11 eV (7.6%), where the percentages are of those energies' mean size.", "method": "Plane-wave PAW DFT. rev-vdW-DF2 made the structures and vibrations, from starts that learned potentials proposed, and r²SCAN+rVV10, optB88-vdW and RPBE are single points on those structures. optB88-vdW is close kin to rev-vdW-DF2, so their agreement shows little, and RPBE has no dispersion, so it binds large fragments too weakly. A star marks what is adsorbed. Each fragment is alone in its cell on a clean face, where a film that grows is crowded and rough. Energies are electronic, with no zero-point energy unless they say so. The slab is Al84Sc28, with its lowest 56 atoms held, in a cell of 2.03 nm² by 27.5 Å, with a dipole correction. Its k-mesh is 2×2 shifted for structures and 2×2 shifted for energies, which are extrapolated from a Gaussian smearing of 0.2 eV. Each energy had a search for lower electronic states. rev-vdW-DF2's also tested for a magnet, and the other methods have spin only where it found one. Free molecules and solids were relaxed in rev-vdW-DF2 too, in cells and meshes of their own, and each method has one cutoff for them and the slab. Atoms count as bonded within 1.22 times the sum of their covalent radii plus 0.1 Å, and hollows of different stacking aren't told apart. Wavenumbers are with the slab held still, so by the reduced mass the stretch of a bond to one of its atoms is too low, by up to about half where that atom is much the lighter.", "search": "The learned potential PET-MAD relaxed 112 starts, which were made by docking it at random sites. It then tried 96 changes to the lowest. Another learned potential relaxed 144 more starts. DFT relaxed 4 of the proposed structures.", "known_errors": ["Against 9 binding energies of H, O and small molecules on Ru, Rh and Ir, derived from measurements, the mean absolute error was 0.33 eV (29% of the mean size) in rev-vdW-DF2, 0.49 (43%) in r²SCAN+rVV10, 0.33 (29%) in optB88-vdW and 0.29 (25%) in RPBE. In rev-vdW-DF2, all of them were too strong. RPBE's error is mostly that of NH₃ and two alkanes, which it binds too weakly or not at all. In rev-vdW-DF2, 7 differences between them of over 0.2 eV (0.61 on average) were 25% off, and 100% had the right sign. So rev-vdW-DF2 missed our pass mark (0.2 eV and 25%, with differences under 50% off and 85% right in sign). Trends between faces are barely tested. No measured case had a halogen, a precursor or a large ligand, or was on Mo or a compound.", "In all 26 whole reactions that were checked against tabulated enthalpies (of metal halides, carbonyls and RuO₄), all four methods put the way from the gaseous precursor to the film too far uphill, by a mean 1.6 to 1.9 eV a molecule (47% to 57% of the mean size). Their spread doesn't show this error, and how it's shared among the steps is unknown.", "A random 75 early fragments were searched again, about three times as hard and from another seed. In rev-vdW-DF2 that found a state over 0.1 eV lower (3% of a mean formation energy) in 6 of them, by at most 0.8 eV. The larger ones among them had had about 50 to 65 starts on PET-MAD, where later ones have 112."], "adsorption_energy_eV": {"reaction": "Al(CH3CH(CH2)CH3)2Cl(g) → Al(CH3CH(CH2)CH3)2Cl*", "rev-vdW-DF2": -1.91, "r²SCAN+rVV10": -1.96, "optB88-vdW": -2.01, "RPBE": -0.29, "range": "1.72 eV, 112% of their mean size (0.10 eV without RPBE)", "signs": "agree"}, "formation_energy_eV": {"reaction": "Al(solid) + 8 CH4(g) + HCl(g) → Al(CH3CH(CH2)CH3)2Cl* + 7.5 H2(g)", "rev-vdW-DF2": 2.1, "r²SCAN+rVV10": 2.66, "optB88-vdW": 1.76, "RPBE": 4.95, "range": "3.19 eV, 111% of their mean size (0.90 eV without RPBE)", "signs": "agree"}, "desorption": {"about": "Whole, by detailed balance with an ideal gas, assuming that every collision sticks with no barrier, on 15 sites a nm². It may react sooner. The adsorbate's atoms vibrate harmonically on a rigid slab, with imaginary modes and those under 50 cm⁻¹ raised to that, which understates the entropy of what is loosely bound.", "°C": [200, 300, 400], "rev-vdW-DF2_zero_point_change_on_adsorbing_eV": -0.02, "free_energy_of_adsorption_at_10_Pa_eV": {"rev-vdW-DF2": [-0.44, -0.14, 0.16], "r²SCAN+rVV10": [-0.49, -0.19, 0.11], "optB88-vdW": [-0.54, -0.24, 0.06]}, "log10_rate_constant_per_s": {"rev-vdW-DF2": [-1.0, 2.5, 4.9], "r²SCAN+rVV10": [-1.5, 2.1, 4.5], "optB88-vdW": [-2.0, 1.6, 4.1], "range": [1.0, 0.9, 0.8]}, "unbound_at_this_structure_or_too_weakly_bound_for_a_rate_in": ["RPBE"]}, "in_rev-vdW-DF2": {"bonded": "Al to 2 Al and 1 Sc; Cl to 1 Sc", "bonds_to_the_slab_Å": {"Al1–Al(s)": [2.85, 2.98], "Al1–Sc(s)": [3.27], "Cl28–Sc(s)": [2.54]}, "own_bonds_Å": {"Al1–C2": 2.01, "C2–C5": 1.53, "C5–C7": 1.54, "C5–C11": 1.53, "Al1–C15": 2.01, "C15–C18": 1.53, "C18–C20": 1.53, "C18–C24": 1.53, "Al1–Cl28": 2.33}, "bader_charge_e": -0.53, "bader_charges_e": {"Al1": 1.8, "C2": -0.64, "C5": 0.09, "C7": 0.03, "C11": -0.04, "C15": -0.65, "C18": 0.09, "C20": 0.02, "C24": 0.02, "Cl28": -0.81}, "work_function_eV": {"clean": 4.43, "with_it": 4.32}, "d_band_centre_of_the_bonded_atoms_when_clean_eV": 1.96, "largest_move_of_a_slab_atom_Å": 0.24, "wavenumbers_cm-1": "40 47 48 64 73 88 91 101 106 116 122 147 183 200 206 241 245 268 280 296 331 338 375 384 414 420 569 591 629 669 806 812 875 917 922 929 939 942 983 998 1044 1052 1127 1143 1145 1149 1179 1188 1233 1254 1292 1305 1314 1344 1357 1362 1379 1383 1407 1424 1432 1437 1443 1443 1447 1461 2661 2806 2854 2867 2874 2903 2921 2922 2924 2926 2928 2985 2985 2988 2991 2993 2994 3006", "structure_Å": "Al1 0.00 0.00 2.44; C2 1.73 0.31 3.41; H3 1.37 0.90 4.27; H4 2.36 1.01 2.83; C5 2.60 -0.84 3.95; H6 1.96 -1.54 4.51; C7 3.66 -0.30 4.93; H8 4.28 -1.12 5.34; H9 3.19 0.23 5.76; H10 4.34 0.40 4.41; C11 3.31 -1.64 2.85; H12 2.56 -2.10 2.17; H13 3.99 -0.98 2.28; H14 3.92 -2.46 3.27; C15 -1.41 -1.15 3.31; H16 -2.38 -0.69 3.04; H17 -1.26 -0.93 4.39; C18 -1.50 -2.67 3.15; H19 -1.58 -2.87 2.05; C20 -0.24 -3.39 3.64; H21 -0.33 -4.48 3.52; H22 0.65 -3.06 3.09; H23 -0.08 -3.17 4.71; C24 -2.76 -3.24 3.81; H25 -2.73 -3.06 4.89; H26 -3.66 -2.76 3.41; H27 -2.84 -4.33 3.64; Cl28 -0.93 2.13 2.58; Sc(s) -0.84 2.06 0.05; Al(s) -1.39 -0.79 -0.07; Al(s) 1.35 0.16 -0.07"}, "run_times": ["a search for a fragment's poses with the learned potential PET-MAD (140 atoms): 1,721 s on 16 vCPUs (Intel Xeon).", "relaxations with a learned potential, and not DFT (140 atoms): 61 s on one shared H100.", "rev-vdW-DF2 relaxation of a slab, 5 runs (112 to 140 atoms): 53 to 973 s each on 16 vCPUs (AMD EPYC, Intel Xeon).", "rev-vdW-DF2 single point on a slab, with a search for lower electronic states, 3 runs (112 to 140 atoms): 47 to 405 s each on 16 vCPUs (AMD EPYC).", "r²SCAN+rVV10 single point on a slab, with a search for lower electronic states, 2 runs (112 to 140 atoms): 132 to 153 s each on 16 vCPUs (AMD EPYC).", "optB88-vdW single point on a slab, with a search for lower electronic states, 2 runs (112 to 140 atoms): 37 to 69 s each on 16 vCPUs (AMD EPYC, Intel Xeon).", "RPBE single point on a slab, with a search for lower electronic states, 2 runs (112 to 140 atoms): 37 to 98 s each on 16 vCPUs (AMD EPYC, Intel Xeon).", "rev-vdW-DF2 force constants of an adsorbate by finite differences in the DFT code, 5 runs (140 atoms): 763 to 3,342 s each on 16 vCPUs (AMD EPYC, Intel Xeon)."]}